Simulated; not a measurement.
{"formula": "Ba2MnPoO6", "space_group": "Fm-3m", "property": "relaxed structure and formation energy", "method": {"name": "r²SCAN+U (U = 1.7 eV on Mn)", "program": "our DFT code", "known_error": "On oxides and halides with a U in our tests, it missed measured formation enthalpies by 0.03 eV per atom and volumes by 1% on average."}, "notes": ["DFT took every step of the relaxation. No distortion of lower symmetry was looked for, except any that an order of spins or orbitals brings, so the crystal may be unstable against one.", "The values with spin–orbit coupling rest on a further run, with no atom moved and the spins started along c. All the others leave it out. In our tests on six compounds, our DFT code and VASP differed by 0.01 eV per atom on average in the coupling's effect on the formation energy.", "The hull is built from a list of measured and predicted phases of these elements, in the same method. Most of those were relaxed by a learned potential and then loosely by DFT, which in a few left the potential's cell as it was.", "The energies of the metals with a U, and of O₂, F₂ and Cl₂, each have a shift that is fitted to measured formation enthalpies.", "The density takes Po's mass number as 209.", "Our list of phases has no other structure of this formula, so none was compared.", "Nearly all the compounds of Po from which the hull is built are copies of like elements' compounds, so a missing competing phase is likelier than usual.", "Polonium has no stable isotope, so this crystal is radioactive.", "A non-collinear magnetic order, of which none was calculated, may be lower.", "Its gap is called direct or indirect in the zone of the magnetic cell, which is twice as large as the crystal's primitive cell and folds its bands.", "Its two gaps alone don't show whether spin–orbit coupling has inverted the bands.", "Without spin–orbit coupling, the gap in r²SCAN+U of a compound of Pb, Bi or Po can be far wider than the real one, as it is in PbTe and Bi₂Te₃.", "With spin–orbit coupling a gap in r²SCAN+U is usually too narrow, unless the bands are inverted, so it needn't be nearer the real one than the gap without.", "r²SCAN+U can choose the wrong magnetic order, or give one to a crystal that really has none."], "caution": "Some of these results are doubtful; see the notes after them.", "values": {"formation_energy_eV_per_atom": -2.271, "energy_above_hull_meV_per_atom": 26, "band_gap_eV": 0.62, "gap_is_direct": true, "least_direct_gap_eV": 0.62, "density_g_per_cm3": 7.43, "volume_Å3_per_atom": 14.18, "magnetic_order": "antiferromagnetic", "kind_of_order_is_decided_in_this_method": true, "net_moment_μB_per_formula_unit": 0.0, "formation_energy_with_spin_orbit_eV_per_atom": -2.199, "band_gap_with_spin_orbit_eV": 0.24, "dimensions_of_bonding": 3, "is_polar": false, "nearest_neighbours_Å": {"Mn–O": 1.95, "Po–O": 2.19, "Ba–O": 2.93}, "neighbours": {"Ba": "12 O at 2.93 Å [BaO₁₂ cuboctahedron]", "Mn": "6 O at 1.95 Å [MnO₆ octahedron]", "Po": "6 O at 2.19 Å [PoO₆ octahedron]", "O": "1 Mn at 1.95 Å, 1 Po at 2.19 Å (Mn–O–Po 180°) and 4 Ba at 2.93 Å"}, "shortest_distances_of_other_pairs_Å": {"Ba–Mn": 3.58, "Ba–Po": 3.58}, "lowest_mixture_of_other_formulas": [{"formula": "Ba4Mn3PoO12", "space_group": "R-3m", "share_of_atoms": 0.667, "formation_energy_eV_per_atom": -2.426, "structure_is_by_analogy": true}, {"formula": "BaPoO3", "space_group": "I4/mcm", "share_of_atoms": 0.333, "formation_energy_eV_per_atom": -2.041, "structure_is_by_analogy": true}], "energy_above_that_mixture_meV_per_atom": 26}, "structure": {"cell": {"a": 8.278}, "sites": [["Ba", "8c", 0.25, 0.25, 0.25], ["Mn", "4a", 0, 0, 0], ["Po", "4b", 0.5, 0.5, 0.5], ["O", "24e", 0.2351, 0, 0]], "relaxed_in": "r²SCAN+U (U = 1.7 eV on Mn)", "before_relaxation": {"source": "a guess, made by putting other elements into another crystal's structure, with its cell estimated from like compounds, by learned potentials and a fit to DFT's volumes", "space_group": "Fm-3m", "cell": {"a": 8.303}, "sites": [["Ba", "8c", 0.25, 0.25, 0.25], ["Mn", "4a", 0, 0, 0], ["Po", "4b", 0.5, 0.5, 0.5], ["O", "24e", 0.2316, 0, 0]]}}, "notes_on_the_results": {"notes": ["Through its 12 O, Ba shares faces with 6 Ba, 4 Mn and 4 Po, and corners with 12 Ba. Through its 6 O, Mn shares faces with 8 Ba, and corners with 6 Po. Through its 6 O, Po shares faces with 8 Ba, and corners with 6 Mn.", "The formation energy is relative to bcc Ba, Mn's fitted energy, simple cubic Po and O₂'s fitted energy.", "The relaxed crystal is itself among the listed phases, one built by analogy with a form of Ba₂MnUO₆.", "In rougher runs, whose k-points may differ, another magnetic order lies only 0.6 meV per Mn below the one that is given, and has a gap in r²SCAN+U that is about 0.5 eV wider.", "Occupations of the d shells' natural orbitals, out of 1 for each spin, with U = 1.7 eV on Mn: Mn, majority 0.99 × 3, 0.55, 0.54 and minority 0.29 × 2, 0.11 × 3."]}, "run_times": {"relaxation_and_ground_state": ["Our DFT code, r²SCAN+U single point, 9 runs: from 5 s (10 atoms, 5×5×5 k-mesh, light settings) to 32 s (20 atoms, 64 k-points, spin-polarised, light settings) on 4 vCPUs (Intel Xeon), summing to 3.1 min.", "Our DFT code, r²SCAN+U single point, 2 runs (20 atoms, 256 k-points, spin-polarised): 20 to 63 s each on 16 vCPUs.", "Our DFT code, r²SCAN+U relaxation, 2 runs (10 atoms, spin-polarised): 52 s (5×5×5 k-mesh, 5 steps) and 60 s (4×4×4 k-mesh, 8 steps) on 4 vCPUs (Intel Xeon).", "Our DFT code, r²SCAN+U relaxation, 2 runs (20 atoms, spin-polarised): 24 s (32 k-points, 6 steps) and 2.6 min (64 k-points, 7 steps) on 16 vCPUs.", "Our DFT code, r²SCAN+U single point with band energies, 3 runs (20 atoms, 256 k-points, spin-polarised): from 39 s (bands at 22 k-points) to 82 s (bands at 67 k-points) on 16 vCPUs (Intel Xeon), summing to 2.9 min.", "Our DFT code, r²SCAN+U single point with band energies (20 atoms, 36 k-points, bands at 12 k-points, spin-polarised): 63 s on 4 vCPUs (Intel Xeon).", "Our DFT code, r²SCAN+U+SOC single point with band energies, 2 runs (20 atoms, 36 k-points): 1.9 min (bands at 12 k-points) and 9.4 min (with a search for the band edges over many further k-points) on 16 vCPUs (Intel Xeon).", "Together these used 5.4 vCPU-hours."]}}